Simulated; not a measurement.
{"formula": "AgBi2CuSe4", "space_group": "Pmn2_1", "property": "spin–orbit splittings at the band edges", "method": {"name": "r²SCAN with spin–orbit coupling", "program": "dft", "known_error": "In our tests on 11 semiconductors with no atom heavier than tellurium, r²SCAN's split-off energies were typically 5% under the measured ones (in Carrier and Wei, arXiv:cond-mat/0403409), while its gaps are usually too narrow, and its spin splittings have had only one test against measurement (Sakano et al., arXiv:1205.3005)."}, "notes": ["The bands, and so the gap, were made self-consistent with spin–orbit coupling, with no atom moved.", "Coordinates of k are in the reciprocal axes of the conventional cell.", "The remaining notes are on the crystal's structure and ground state.", "The ground state's band edges weren't searched for again with spin–orbit coupling, so its gap with that may be too wide. The ground state's two gaps alone don't show whether spin–orbit coupling has inverted the bands.", "r²SCAN+rVV10 puts Cu's and Ag's filled d levels too high, so such a compound's gap is typically 0.6 to 1.1 eV too narrow, and can close.", "With spin–orbit coupling a gap in r²SCAN+rVV10 is usually too narrow, unless the bands are inverted, so it needn't be nearer the real one than the gap without."], "caution": "Some of these results are doubtful; see the notes after them.", "structure": {"cell": {"a": 8.452, "b": 8.398, "c": 6.45}, "sites": [["Ag", "2a", 0, 0.1704, 0], ["Bi", "4b", 0.2418, 0.3193, 0.4655], ["Cu", "2a", 0, 0.8197, 0.4963], ["Se", "2a", 0, 0.0977, 0.3972], ["Se", "2a", 0, 0.8661, 0.8621], ["Se", "4b", 0.2363, 0.6867, 0.3844]], "relaxed_in": "r²SCAN+rVV10", "starting_structure": "a calculated one from the Alexandria database"}, "values": {"r²SCAN_gap_without_the_coupling_eV": 0.68, "r²SCAN_gap_with_the_coupling_eV": 0.44, "valence_top_at": "near k = (0.31, 0.5, 0)", "conduction_bottom_at": "near k = (0.01, 0.39, 0.26)", "valence_spin_splitting_meV": 35, "conduction_spin_splitting_meV": 120}, "ground_state": {"method": "r²SCAN+rVV10", "program": "dft", "energy_above_hull_meV_per_atom": 136, "magnetic_order": "none"}, "notes_on_the_results": {"notes": ["In so narrow a gap the coupling may have inverted the bands, which this calculation doesn't check.", "Without the coupling, neither edge is a threefold level that lies clear of the other bands, so no split-off energy is given.", "Spins at the valence edge: the band's two branches lie 35 meV apart. The edge lies 0.139 Å⁻¹ from the zone-boundary point k = (0.5, 0.5, 0), where time reversal makes them meet, and 186 meV higher than the band there. That is more than the splitting, so the edge has been moved by something else, and no linear coefficient describes it.", "Spins at the conduction edge: the band's two branches lie 116 meV apart, with their spins along [1 0 0]. The edge is a valley away from the k-points at which time reversal makes them meet, so it has no linear coefficient. Of such points the band comes nearest to the edge at the zone-boundary point k = (0, 0.5, 0), 84 meV higher, near which its branches part by 2αk, with α of 0.78 eV Å along [1 0 0], 0.22 along [0 1 0], and next to nothing at right angles to both."]}, "run_times": {"this_property": ["r²SCAN single point, 2 runs (16 atoms): 25 s (24 k-points) and 48 s (96 k-points) on 4 vCPUs (Intel Xeon).", "r²SCAN single point with band energies, 2 runs (16 atoms, 54 k-points): 32 s (bands at 86 k-points) and 39 s (bands at 43 k-points) on 16 vCPUs (Intel Xeon).", "r²SCAN+SOC single point with band energies (16 atoms, 54 k-points, with a search for the band edges over many further k-points): 2.5 min on 16 vCPUs (AMD EPYC).", "Together these used 63 vCPU-minutes."]}}